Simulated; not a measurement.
{"formula": "Cu2GaSe2S", "space_group": "Cc", "property": "orbital make-up of the electronic states", "method": {"name": "r²SCAN, with Löwdin's projections of the states", "program": "our DFT code", "known_error": "In our tests on 61 crystals, our DFT code and VASP agreed within 0.05 eV on a centre and 1 point on a share nine times in ten, but another choice of orbitals often changes a share by 10 to 60% of itself, and typically moves a centre by 0.1 eV, or by 0.3 for an early metal's d and 0.7 for a metal's p."}, "notes": ["Our DFT code projects the states on free atoms' orbitals, made orthogonal by Löwdin's method, and our own script averages over energy, so counts and shares are approximate.", "A shell's centre is the mean energy of the middle 80% of its filled states, over all its element's atoms, and its marks are the means around their 10% and 90% points. Its count includes its share of the bonds, so a formally empty shell has one too.", "Energies are from the Fermi level, and states are counted down to −12 eV, or −17 for Ga 4s, Ga 4p, Se 4p and S 3p. A shell may have gaps between its marks, so its centre is a mean and needn't be a level. Weight in a distant band can pull a mark far out, and the centre too.", "Densities of states are of both spins, and are converged to about 5%, except beside narrow peaks and in dips. Those at the Fermi level are averaged over about 0.1 eV, so beside a steep edge they take in its tail.", "The rest of the states lies in shells that aren't named, such as most elements' outer s, or in no orbital, as between the atoms. Most metals' empty p shells aren't projected on, so their neighbours' counts and shares take in part of that weight.", "These states are calculated without spin–orbit coupling, which would split Se 4p."], "structure": {"cell": {"a": 6.688, "b": 11.626, "c": 6.607, "beta": 109.55}, "sites": [["Cu", "4a", 0, 0.0838, 0], ["Cu", "4a", 0.0161, 0.2591, 0.4996], ["Ga", "4a", 0.0078, 0.4185, 0.0014], ["Se", "4a", 0.1273, 0.0846, 0.38], ["Se", "4a", 0.1378, 0.2485, 0.8799], ["S", "4a", 0.1364, 0.4192, 0.3771]], "relaxed_in": "r²SCAN", "starting_structure": "a calculated one from the Open Quantum Materials Database"}, "values": {"filled_shells": {"Cu 3d": {"electrons_per_atom": 9.6, "centre_eV": -2.25, "lower_mark_eV": -3.8, "upper_mark_eV": -0.9}, "Ga 4s": {"electrons_per_atom": 1.0, "centre_eV": -7.89, "lower_mark_eV": -14.2, "upper_mark_eV": -3.5}, "Ga 4p": {"electrons_per_atom": 1.7, "centre_eV": null, "lower_mark_eV": null, "upper_mark_eV": -1.7}, "Se 4p": {"electrons_per_atom": 4.7, "centre_eV": -3.35, "lower_mark_eV": -5.6, "upper_mark_eV": -0.6}, "S 3p": {"electrons_per_atom": 4.7, "centre_eV": -4.14, "lower_mark_eV": -6.6, "upper_mark_eV": -1.2}}, "states_at_the_fermi_level_per_eV_per_atom": 0.49, "mean_states_per_eV_per_atom_in_ranges_from_the_fermi_level": {"−1.5 to 0 eV": 0.84, "−0.3 to 0 eV": 0.52, "0 to 0.3 eV": 0.43, "0 to 1.5 eV": 0.11}, "shares_at_the_fermi_level_percent": {"Se 4p": 48, "Cu 3d": 39, "S 3p": 7, "Ga 4p": 2, "the rest": 4}, "states_at_the_fermi_level_per_eV_per_atom_of_its_element": {"Cu 3d": 0.57, "Ga 4s": 0.011, "Ga 4p": 0.045, "Se 4p": 0.72, "S 3p": 0.21}}, "ground_state": {"method": "r²SCAN", "program": "our DFT code", "energy_above_hull_meV_per_atom": 7, "magnetic_order": "none"}, "notes_on_the_results": {"notes": ["Part of Ga 4p lies far down, among the s bands, which pull its lower mark down to −13.7 eV, and can pull its centre too, which comes out at −6.58 eV, so neither is given as a value.", "Within 1.5 eV of the Fermi level the density of states, per eV and atom and averaged over about 0.1 eV, is highest (1.19) at the lower end of that range. Within 1.5 eV of the Fermi level it is lowest (0.000) at +1.15 eV.", "The remaining notes are on the crystal's structure and ground state.", "Another structure of this formula, one from OQMD in space group Cc too but with its atoms arranged differently, lies 7 meV per atom below the crystal."]}, "run_times": {"this_property": ["Our DFT code, r²SCAN single point with density of states (12 atoms, 294 k-points, 1,584-point k-mesh for the density of states): 1.9 min on 16 vCPUs (AMD EPYC)."]}}